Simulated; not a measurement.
{"formula": "NiInTe2", "space_group": "I-42d", "property": "plasma frequency and Fermi velocity", "method": {"name": "r²SCAN+rVV10", "program": "The DFT code and BoltzTraP2 26.3.1", "known_error": "In our tests on 28 metals, its plasma frequencies missed the measured ones by 13% in the median and were mostly too high, most of all in the magnets Fe and FeSn, at 1.7 and 2.6 times the measured."}, "notes": ["BoltzTraP2 interpolated the bands from 100 irreducible k-points. The sums over the Fermi surface are at 300 K, without spin–orbit coupling. The plasma frequency is Drude's, unscreened. All electrons are taken to have one mean free path λ, which isn't calculated. Correlations that make electrons heavier are left out.", "These are the figures of the magnetic order that is given, and can change much with that order."], "caution": "The crystal's structure or ground state is in some doubt; see the notes after the results.", "structure": {"cell": {"a": 6.157, "c": 12.063}, "sites": [["Ni", "4a", 0, 0, 0], ["In", "4b", 0, 0, 0.5], ["Te", "8d", 0.1989, 0.25, 0.125]], "relaxed_in": "r²SCAN+rVV10", "starting_structure": "a calculated one from the Alexandria database"}, "values": {"plasma_frequency_eV": 2.59, "rms_fermi_velocity_1e5_m_per_s": 3.73, "resistivity_times_mean_free_path_1e-16_ohm_m2": 30.0, "lowest_plasma_frequency_eV": 2.48, "highest_plasma_frequency_eV": 2.78, "resistivity_times_mean_free_path_along_best_axis_1e-16_ohm_m2": 26.5, "resistivity_times_mean_free_path_along_worst_axis_1e-16_ohm_m2": 32.1, "spin_polarisation_of_current_percent": 0}, "ground_state": {"method": "r²SCAN+rVV10", "program": "dft", "energy_above_hull_meV_per_atom": 98, "magnetic_order": "ferromagnetic"}, "notes_on_the_results": {"notes": ["The plasma frequency is 2.48 eV in the ab plane and 2.78 along c, with a root mean square of 2.59.", "The resistivity times λ is 32.1 × 10⁻¹⁶ Ω m² in the ab plane and 26.5 along c, with a harmonic mean of 30.0.", "The mean plasma frequency is 1.83 eV for the majority spin and 1.82 eV for the minority spin, which add in squares. In these sums the two spins have 0.17 and 0.35 states per eV and atom, with root-mean-square velocities of 4.60 and 3.22 × 10⁵ m/s. With one relaxation time, the current's spin polarisation is 0%.", "The remaining notes are on the crystal's structure and ground state.", "DFT often gives a metal weak moments that the real one lacks, so this one's may not be real."]}, "run_times": {"this_property": ["r²SCAN+rVV10 single point with band energies, 3 runs (8 atoms, 8×8×8 k-mesh, spin-polarised): from 22 s (bands at 46 k-points) to 63 s (bands at 320 k-points) on 16 vCPUs (AMD EPYC), summing to 1.8 min.", "BoltzTraP2, band interpolation and Boltzmann transport, 2 runs (8 atoms, 7 bands): 4 s (100 irreducible k-points) and 5 s (46 irreducible k-points) on 4 vCPUs (AMD EPYC).", "Together these used 30 vCPU-minutes."]}}